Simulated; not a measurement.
{"formula": "TlPu2O2", "space_group": "I4/mmm", "property": "relaxed structure and formation energy", "method": {"name": "r²SCAN", "program": "dft", "known_error": "On compounds of Pa to Cm in our tests, with or without rVV10, it missed over 50 measured formation enthalpies by 0.07 to 0.08 eV per atom and 147 volumes by 2.2% on average."}, "notes": ["A learned potential took the relaxation's first steps, and DFT finished it. No distortion of lower symmetry was looked for, except any that an order of spins or orbitals brings, so the crystal may be unstable against one.", "The values with spin–orbit coupling rest on a further run, with no atom moved and the spins started along c. All the others leave it out. With Pa to Cm we haven't tested the coupling's effect on the formation energy against measurement, and it can differ much between functionals and between programs.", "The hull is built from a list of measured and predicted phases of these elements, in the same method. Most of those were relaxed by a learned potential and then loosely by DFT, which in a few left the potential's cell as it was.", "In our tests the cohesive energies of Th to Cm missed by up to 1 eV per atom.", "Without spin–orbit coupling, which lowers free atoms of Tl, Pb, Bi and Po, the cohesive energy is too high.", "The density takes Pu's mass number as 244.", "The states at the Fermi level are averaged over about 0.1 eV.", "The formation energy is relative to hcp Tl, distorted δ-Pu (not its usual form, antiferromagnetic in r²SCAN, unlike the real metal) and O₂ molecules.", "Our list of phases has no other structure of this formula, so none was compared.", "A partly filled 5f shell has several states in r²SCAN, and a calculation can end in one that is up to 0.1 eV per atom above the lowest, with another gap and another ranking of the magnetic orders. In our tests, r²SCAN's volumes for metals with moments on plutonium ran from 6% too small to 10% too large.", "The moments on plutonium are the spins alone, without the orbital moment, which opposes the spin and is usually as large or larger. The real moments on plutonium, and their order, may be quite different, and in many such metals they vanish. With five 5f electrons plutonium's real moment is about 1 μB at most, and with six it is zero, so a larger spin here doesn't mean a larger real moment.", "Plutonium has no stable isotope, so this crystal is radioactive.", "DFT can miss strong correlation in the 5f bands of plutonium, so the real states at the Fermi level may be quite different.", "Without a U, r²SCAN can turn an insulating oxide or halide with moments into a metal.", "r²SCAN can give a metal moments that are too large, or that the real one lacks, and can choose the wrong order."], "caution": "Some of these results are doubtful; see the notes after them.", "structure": {"cell": {"a": 3.938, "c": 13.38}, "sites": [["Tl", "2a", 0, 0, 0], ["Pu", "4e", 0, 0, 0.3398], ["O", "4d", 0, 0.5, 0.25]], "relaxed_in": "r²SCAN", "before_relaxation": {"source": "a guess, made by putting other elements into another crystal's structure, and relaxing or resizing it with learned potentials", "space_group": "I4/mmm", "cell": {"a": 3.897, "c": 13.415}, "sites": [["Tl", "2a", 0, 0, 0], ["Pu", "4e", 0, 0, 0.3407], ["O", "4d", 0, 0.5, 0.25]]}}, "values": {"formation_energy_eV_per_atom": -2.362, "energy_above_hull_meV_per_atom": 11, "cohesive_energy_eV_per_atom": 5.21, "band_gap_eV": 0.0, "states_at_fermi_level_per_eV_per_atom": 0.89, "unenhanced_sommerfeld_coefficient_mJ_per_K2_per_mol_of_atoms": 2.1, "density_g_per_cm3": 11.59, "volume_Å3_per_atom": 20.75, "magnetic_order": "antiferromagnetic", "kind_of_order_is_decided_in_this_method": false, "net_moment_μB_per_formula_unit": 0.0, "formation_energy_with_spin_orbit_eV_per_atom": -2.393, "band_gap_with_spin_orbit_eV": 0.0, "states_at_fermi_level_with_spin_orbit_per_eV_per_atom": 0.82, "dimensions_of_bonding": 3, "is_polar": false, "nearest_neighbours_Å": {"Pu–O": 2.31, "Tl–Pu": 3.51}, "neighbours": {"Tl": "8 Pu at 3.51 Å", "Pu": "4 O at 2.31 Å and 4 Tl at 3.51 Å", "O": "4 Pu at 2.31 Å"}, "shortest_distances_of_other_pairs_Å": {"Pu–Pu": 3.68, "Tl–Tl": 3.94}, "lowest_mixture_of_other_formulas": [{"formula": "Pu2O3", "space_group": "Ia-3", "share_of_atoms": 0.667, "formation_energy_eV_per_atom": -3.435, "structure_is_from": "the Materials Project"}, {"formula": "PuTl", "space_group": "P4/mmm", "share_of_atoms": 0.2, "formation_energy_eV_per_atom": -0.278, "structure_is_by_analogy": true}, {"formula": "PuTl3", "space_group": "Pm-3m", "share_of_atoms": 0.133, "formation_energy_eV_per_atom": -0.202, "structure_is_by_analogy": true}], "energy_above_that_mixture_meV_per_atom": 11}, "notes_on_the_results": {"notes": ["Through its 4 O, Pu shares edges with 4 Pu, and corners with 4 Pu (Pu–O–Pu 117°). That count leaves out Tl.", "The relaxed crystal is itself among the listed phases, one built by analogy with a form of TlCe₂O₂.", "The magnetic order is undecided, since the lowest states are too close to rank with confidence.", "In its magnetic order, a distortion strains the crystal by up to 0.4% and shifts atoms by up to 0.02 Å, which is averaged out in the structure that is given."]}, "run_times": {"relaxation_and_ground_state": ["The learned potential PET-OMat, first guess at the structure, which DFT may not use (5 atoms): 8 s on 4 vCPUs (AMD EPYC).", "r²SCAN single point, 15 runs (spin-polarised): from 26 s (5 atoms, 243 k-points, light settings) to 98 s (5 atoms, 972 k-points) on 4 vCPUs (Intel Xeon), summing to 15 min.", "r²SCAN single point, 9 runs (10 atoms, spin-polarised): from 37 s (288 k-points, light settings) to 7.3 min (588 k-points) on 16 vCPUs (Intel Xeon), summing to 23 min.", "r²SCAN relaxation (5 atoms, 400 k-points, spin-polarised, 6 steps): 2.5 min on 4 vCPUs (Intel Xeon).", "r²SCAN relaxation, 9 runs (spin-polarised): from 1.7 min (10 atoms, 200 k-points, 5 steps) to 22 min (10 atoms, 588 k-points, 7 steps) on 16 vCPUs (Intel Xeon), summing to 50 min.", "r²SCAN single point with band energies (10 atoms, 588 k-points, bands at 282 k-points, spin-polarised): 2.0 min on 16 vCPUs (Intel Xeon).", "r²SCAN single point with density of states (10 atoms, 108 k-points, 864-point k-mesh for the density of states, spin-polarised): 64 s on 16 vCPUs (Intel Xeon).", "r²SCAN+SOC single point with density of states (10 atoms, 108 k-points, 864-point k-mesh for the density of states): 5.6 min on 16 vCPUs (Intel Xeon).", "Together these used 23 vCPU-hours."]}}